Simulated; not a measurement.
{"series": "On α-AlF₃(01-12) with one added AlF₃ unit, Al(CH₃)₃ hands one CH₃ after another to one Al atom", "what_changes": "the number that the atom has already", "about": "These values are gathered from the members' own records, and the series may have further members that aren't given here. A pair of members is compared in the methods that have both. The methods disagree on it if two put it in opposite orders, each by more than any stated margin, and it's otherwise too close to tell if one is within that margin. Signs are counted likewise. A percentage is null where the mean size is within the margin. Agreement between methods doesn't show that they're right.", "quantities": [{"quantity": "the barrier from the lowest earlier minimum on the surface to the saddle, in eV", "methods_and_checks": ["A model of a step in thermal atomic layer etching. Materials and reagents are varied systematically, so this pair needn't be a known or workable etch. A star marks what is bound to the surface. Each gas is the one written molecule, though some would condense or form dimers, as those of Al and Ga do strongly. Plane-wave PAW DFT on slabs in the DFT code, with no zero-point terms. A learned potential proposed the structures, r²SCAN+rVV10 converged them, and any other method is a single point on those. This sort missed our check against the temperatures at which chlorosilanes begin to exchange Cl for F on fluoride powders, which tests only an order. Over 14 cases, the path's highest point over the free reagent in r²SCAN+rVV10 put 16 of 22 like pairs (73%) in the measured order, where the mark was 75% and chance gives 50%. No other reagent or sort of surface was tested. Si(CH₃)₄, which doesn't react, lay above SiCl₄ on 5 of the 5 fluorides that have both values, where the mark was 5 of 6. No single step's measured barrier was found. RPBE has no dispersion term, so can put a state that dispersion binds, as it does a large adsorbed molecule, far too high. The methods' agreement is therefore also counted without it. A search with twice the effort and another seed led DFT to a highest saddle or a product over 0.1 eV lower in 8 of 28 repeated cases (by up to 1.19 eV), and to another sort of outcome in 3. On bare oxides alone, it found a lower one in 4 of 7. "], "members": [{"member": "0", "note": "F* + Al(CH₃)₃ → CH₃* + AlF(CH₃)₂. Al goes to a terminal F of the same Al atom. The Al–F bond is already made at the path's start, and its forming may have a barrier. The barrier counts from a state in which one of the gas's ligands is also bonded to another metal atom than the reacting one, and so includes its release from there. In r²SCAN+rVV10 this path's own products lie 0.1 eV above the saddle. No path was converged up to one of its minima, so a higher saddle may lie there. Its own record lists a doubt. It counts from the gas bound at another site.", "r²SCAN+rVV10": 1.54, "HSE06-D3(BJ)": 1.49, "rev-vdW-DF2": 1.38, "RPBE": 0.86, "ωB97M-V": 1.52}, {"member": "1", "note": "F* + Al(CH₃)₃ → CH₃* + AlF(CH₃)₂. Al goes to a bridging F of the same Al atom. The barrier counts from a state in which one of the gas's ligands is also bonded to another metal atom than the reacting one, and so includes its release from there. In r²SCAN+rVV10 this path's own products lie 0.5 eV above the saddle. Its own record lists a doubt. It counts from the gas bound at another site.", "r²SCAN+rVV10": 1.76, "HSE06-D3(BJ)": 1.64, "rev-vdW-DF2": 1.48, "RPBE": 1.04, "ωB97M-V": 1.68}, {"member": "2", "note": "F* + Al(CH₃)₃ → CH₃* + AlF(CH₃)₂. Al goes to a bridging F of the same Al atom. In r²SCAN+rVV10 this path's own products lie 1.4 eV above the saddle. Other bonds have also changed by the path's end. Another bond has changed by its saddle, so its barrier may be partly another reaction's. In r²SCAN+rVV10 another proposed path, which wasn't followed, has a saddle 0.7 eV lower. The forms with several ligands are from one search alone. Its path's highest saddle is another motion's."}], "agreement": {"margin": 0.03, "all methods but RPBE": {"on_each_member's_sign": {"agree": 2, "disagree": 0}, "on_each_pair's_order": {"agree": 1, "disagree": 0}}, "all methods": {"on_each_member's_sign": {"agree": 2, "disagree": 0}, "on_each_pair's_order": {"agree": 1, "disagree": 0}}, "HSE06-D3(BJ) against r²SCAN+rVV10": {"on_each_member's_sign": {"agree": 2, "disagree": 0}, "on_each_pair's_order": {"agree": 1, "disagree": 0}, "mean_difference": -0.085, "mean_absolute_difference_as_percent_of_the_mean_size": 5.2, "mean_absolute_difference_in_changes_between_members_as_percent_of_their_mean_size": 31.8}, "rev-vdW-DF2 against r²SCAN+rVV10": {"on_each_member's_sign": {"agree": 2, "disagree": 0}, "on_each_pair's_order": {"agree": 1, "disagree": 0}, "mean_difference": -0.22, "mean_absolute_difference_as_percent_of_the_mean_size": 13.3, "mean_absolute_difference_in_changes_between_members_as_percent_of_their_mean_size": 54.5}, "ωB97M-V against r²SCAN+rVV10": {"on_each_member's_sign": {"agree": 2, "disagree": 0}, "on_each_pair's_order": {"agree": 1, "disagree": 0}, "mean_difference": -0.05, "mean_absolute_difference_as_percent_of_the_mean_size": 3.0, "mean_absolute_difference_in_changes_between_members_as_percent_of_their_mean_size": 27.3}, "RPBE against r²SCAN+rVV10": {"on_each_member's_sign": {"agree": 2, "disagree": 0}, "on_each_pair's_order": {"agree": 1, "disagree": 0}, "mean_difference": -0.7, "mean_absolute_difference_as_percent_of_the_mean_size": 42.4, "mean_absolute_difference_in_changes_between_members_as_percent_of_their_mean_size": 18.2}}}, {"quantity": "the largest rise on the whole way from the reactants to the products, any desorption included, in eV", "methods_and_checks": ["A model of a step in thermal atomic layer etching. Materials and reagents are varied systematically, so this pair needn't be a known or workable etch. A star marks what is bound to the surface. Each gas is the one written molecule, though some would condense or form dimers, as those of Al and Ga do strongly. Plane-wave PAW DFT on slabs in the DFT code, with no zero-point terms. A learned potential proposed the structures, r²SCAN+rVV10 converged them, and any other method is a single point on those. This sort missed our check against the temperatures at which chlorosilanes begin to exchange Cl for F on fluoride powders, which tests only an order. Over 14 cases, the path's highest point over the free reagent in r²SCAN+rVV10 put 16 of 22 like pairs (73%) in the measured order, where the mark was 75% and chance gives 50%. No other reagent or sort of surface was tested. Si(CH₃)₄, which doesn't react, lay above SiCl₄ on 5 of the 5 fluorides that have both values, where the mark was 5 of 6. No single step's measured barrier was found. RPBE has no dispersion term, so can put a state that dispersion binds, as it does a large adsorbed molecule, far too high. The methods' agreement is therefore also counted without it. A search with twice the effort and another seed led DFT to a highest saddle or a product over 0.1 eV lower in 8 of 28 repeated cases (by up to 1.19 eV), and to another sort of outcome in 3. On bare oxides alone, it found a lower one in 4 of 7. "], "members": [{"member": "0", "note": "F* + Al(CH₃)₃ → CH₃* + AlF(CH₃)₂. Al goes to a terminal F of the same Al atom. The Al–F bond is already made at the path's start, and its forming may have a barrier. The barrier counts from a state in which one of the gas's ligands is also bonded to another metal atom than the reacting one, and so includes its release from there. In r²SCAN+rVV10 this path's own products lie 0.1 eV above the saddle. No path was converged up to one of its minima, so a higher saddle may lie there. In r²SCAN+rVV10 it is the leaving molecule's desorption (with any later settling of the surface), after the exchange, from the most strongly bound state that a separate search found, into which no path was calculated. Along the path alone it's 2.17 eV. Its own record lists a doubt.", "r²SCAN+rVV10": 2.9, "HSE06-D3(BJ)": 2.74, "rev-vdW-DF2": 2.51, "RPBE": 1.61, "ωB97M-V": 2.81}, {"member": "1", "note": "F* + Al(CH₃)₃ → CH₃* + AlF(CH₃)₂. Al goes to a bridging F of the same Al atom. The barrier counts from a state in which one of the gas's ligands is also bonded to another metal atom than the reacting one, and so includes its release from there. In r²SCAN+rVV10 this path's own products lie 0.5 eV above the saddle. Its own record lists a doubt.", "r²SCAN+rVV10": 2.99, "HSE06-D3(BJ)": 2.84, "rev-vdW-DF2": 2.6, "RPBE": 1.65, "ωB97M-V": 2.89}, {"member": "2", "note": "F* + Al(CH₃)₃ → CH₃* + AlF(CH₃)₂. Al goes to a bridging F of the same Al atom. In r²SCAN+rVV10 this path's own products lie 1.4 eV above the saddle. Other bonds have also changed by the path's end. Another bond has changed by its saddle, so its barrier may be partly another reaction's. In r²SCAN+rVV10 another proposed path, which wasn't followed, has a saddle 0.7 eV lower. The forms with several ligands are from one search alone. Its path ends far above the lowest product."}], "agreement": {"margin": 0.03, "all methods but RPBE": {"on_each_member's_sign": {"agree": 2, "disagree": 0}, "on_each_pair's_order": {"agree": 1, "disagree": 0}}, "all methods": {"on_each_member's_sign": {"agree": 2, "disagree": 0}, "on_each_pair's_order": {"agree": 1, "disagree": 0}}, "HSE06-D3(BJ) against r²SCAN+rVV10": {"on_each_member's_sign": {"agree": 2, "disagree": 0}, "on_each_pair's_order": {"agree": 1, "disagree": 0}, "mean_difference": -0.155, "mean_absolute_difference_as_percent_of_the_mean_size": 5.3, "mean_absolute_difference_in_changes_between_members_as_percent_of_their_mean_size": 11.1}, "rev-vdW-DF2 against r²SCAN+rVV10": {"on_each_member's_sign": {"agree": 2, "disagree": 0}, "on_each_pair's_order": {"agree": 1, "disagree": 0}, "mean_difference": -0.39, "mean_absolute_difference_as_percent_of_the_mean_size": 13.2, "mean_absolute_difference_in_changes_between_members_as_percent_of_their_mean_size": 0.0}, "ωB97M-V against r²SCAN+rVV10": {"on_each_member's_sign": {"agree": 2, "disagree": 0}, "on_each_pair's_order": {"agree": 1, "disagree": 0}, "mean_difference": -0.095, "mean_absolute_difference_as_percent_of_the_mean_size": 3.2, "mean_absolute_difference_in_changes_between_members_as_percent_of_their_mean_size": 11.1}, "RPBE against r²SCAN+rVV10": {"on_each_member's_sign": {"agree": 2, "disagree": 0}, "on_each_pair's_order": {"agree": 1, "disagree": 0}, "mean_difference": -1.31, "mean_absolute_difference_as_percent_of_the_mean_size": 44.7, "mean_absolute_difference_in_changes_between_members_as_percent_of_their_mean_size": 55.6}}}, {"quantity": "the saddle's energy from the gas, in eV", "methods_and_checks": ["A model of a step in thermal atomic layer etching. Materials and reagents are varied systematically, so this pair needn't be a known or workable etch. A star marks what is bound to the surface. Each gas is the one written molecule, though some would condense or form dimers, as those of Al and Ga do strongly. Plane-wave PAW DFT on slabs in the DFT code, with no zero-point terms. A learned potential proposed the structures, r²SCAN+rVV10 converged them, and any other method is a single point on those. This sort missed our check against the temperatures at which chlorosilanes begin to exchange Cl for F on fluoride powders, which tests only an order. Over 14 cases, the path's highest point over the free reagent in r²SCAN+rVV10 put 16 of 22 like pairs (73%) in the measured order, where the mark was 75% and chance gives 50%. No other reagent or sort of surface was tested. Si(CH₃)₄, which doesn't react, lay above SiCl₄ on 5 of the 5 fluorides that have both values, where the mark was 5 of 6. No single step's measured barrier was found. RPBE has no dispersion term, so can put a state that dispersion binds, as it does a large adsorbed molecule, far too high. The methods' agreement is therefore also counted without it. A search with twice the effort and another seed led DFT to a highest saddle or a product over 0.1 eV lower in 8 of 28 repeated cases (by up to 1.19 eV), and to another sort of outcome in 3. On bare oxides alone, it found a lower one in 4 of 7. "], "members": [{"member": "0", "note": "F* + Al(CH₃)₃ → CH₃* + AlF(CH₃)₂. Al goes to a terminal F of the same Al atom. The Al–F bond is already made at the path's start, and its forming may have a barrier. The barrier counts from a state in which one of the gas's ligands is also bonded to another metal atom than the reacting one, and so includes its release from there. In r²SCAN+rVV10 this path's own products lie 0.1 eV above the saddle. No path was converged up to one of its minima, so a higher saddle may lie there. Its own record lists a doubt.", "r²SCAN+rVV10": -0.42, "HSE06-D3(BJ)": -0.35, "rev-vdW-DF2": -0.24, "RPBE": 0.28, "ωB97M-V": -0.37}, {"member": "1", "note": "F* + Al(CH₃)₃ → CH₃* + AlF(CH₃)₂. Al goes to a bridging F of the same Al atom. The barrier counts from a state in which one of the gas's ligands is also bonded to another metal atom than the reacting one, and so includes its release from there. In r²SCAN+rVV10 this path's own products lie 0.5 eV above the saddle. Its own record lists a doubt.", "r²SCAN+rVV10": -0.18, "HSE06-D3(BJ)": -0.17, "rev-vdW-DF2": -0.12, "RPBE": 0.5, "ωB97M-V": -0.18}, {"member": "2", "note": "F* + Al(CH₃)₃ → CH₃* + AlF(CH₃)₂. Al goes to a bridging F of the same Al atom. In r²SCAN+rVV10 this path's own products lie 1.4 eV above the saddle. Other bonds have also changed by the path's end. Another bond has changed by its saddle, so its barrier may be partly another reaction's. In r²SCAN+rVV10 another proposed path, which wasn't followed, has a saddle 0.7 eV lower. The forms with several ligands are from one search alone. Its path's highest saddle is another motion's."}], "agreement": {"margin": 0.03, "all methods but RPBE": {"on_each_member's_sign": {"agree": 2, "disagree": 0}, "on_each_pair's_order": {"agree": 1, "disagree": 0}}, "all methods": {"on_each_member's_sign": {"agree": 0, "disagree": 2}, "on_each_pair's_order": {"agree": 1, "disagree": 0}}, "HSE06-D3(BJ) against r²SCAN+rVV10": {"on_each_member's_sign": {"agree": 2, "disagree": 0}, "on_each_pair's_order": {"agree": 1, "disagree": 0}, "mean_difference": 0.04, "mean_absolute_difference_as_percent_of_the_mean_size": 13.3, "mean_absolute_difference_in_changes_between_members_as_percent_of_their_mean_size": 25.0}, "rev-vdW-DF2 against r²SCAN+rVV10": {"on_each_member's_sign": {"agree": 2, "disagree": 0}, "on_each_pair's_order": {"agree": 1, "disagree": 0}, "mean_difference": 0.12, "mean_absolute_difference_as_percent_of_the_mean_size": 40.0, "mean_absolute_difference_in_changes_between_members_as_percent_of_their_mean_size": 50.0}, "ωB97M-V against r²SCAN+rVV10": {"on_each_member's_sign": {"agree": 2, "disagree": 0}, "on_each_pair's_order": {"agree": 1, "disagree": 0}, "mean_difference": 0.025, "mean_absolute_difference_as_percent_of_the_mean_size": 8.3, "mean_absolute_difference_in_changes_between_members_as_percent_of_their_mean_size": 20.8}, "RPBE against r²SCAN+rVV10": {"on_each_member's_sign": {"agree": 0, "disagree": 2}, "on_each_pair's_order": {"agree": 1, "disagree": 0}, "mean_difference": 0.69, "mean_absolute_difference_as_percent_of_the_mean_size": 230.0, "mean_absolute_difference_in_changes_between_members_as_percent_of_their_mean_size": 8.3}}}, {"quantity": "the adsorption energy, in eV", "methods_and_checks": ["A model of a step in thermal atomic layer etching. Materials and reagents are varied systematically, so this pair needn't be a known or workable etch. A star marks what is bound to the surface. Each gas is the one written molecule, though some would condense or form dimers, as those of Al and Ga do strongly. Plane-wave PAW DFT on slabs in the DFT code, with no zero-point terms. A learned potential proposed the structures, r²SCAN+rVV10 converged them, and any other method is a single point on those. This sort missed our check against the temperatures at which chlorosilanes begin to exchange Cl for F on fluoride powders, which tests only an order. Over 14 cases, the path's highest point over the free reagent in r²SCAN+rVV10 put 16 of 22 like pairs (73%) in the measured order, where the mark was 75% and chance gives 50%. No other reagent or sort of surface was tested. Si(CH₃)₄, which doesn't react, lay above SiCl₄ on 5 of the 5 fluorides that have both values, where the mark was 5 of 6. No single step's measured barrier was found. RPBE has no dispersion term, so can put a state that dispersion binds, as it does a large adsorbed molecule, far too high. The methods' agreement is therefore also counted without it. A search with twice the effort and another seed led DFT to a highest saddle or a product over 0.1 eV lower in 8 of 28 repeated cases (by up to 1.19 eV), and to another sort of outcome in 3. On bare oxides alone, it found a lower one in 4 of 7. "], "members": [{"member": "0", "note": "F* + Al(CH₃)₃ → CH₃* + AlF(CH₃)₂. The gas is bound as an adduct, by its Al to the surface's F. Its own record lists a doubt.", "r²SCAN+rVV10": -1.96, "HSE06-D3(BJ)": -1.84, "rev-vdW-DF2": -1.62, "RPBE": -0.58, "ωB97M-V": -1.88}, {"member": "1", "note": "F* + Al(CH₃)₃ → CH₃* + AlF(CH₃)₂. The gas is bound as an adduct, by its Al to the surface's F. Its own record lists a doubt.", "r²SCAN+rVV10": -1.94, "HSE06-D3(BJ)": -1.82, "rev-vdW-DF2": -1.6, "RPBE": -0.54, "ωB97M-V": -1.86}, {"member": "2", "note": "F* + Al(CH₃)₃ → CH₃* + AlF(CH₃)₂. The gas is bound as an adduct, by its Al to the surface's F. The forms with several ligands are from one search alone. Its own record lists a doubt.", "r²SCAN+rVV10": -2.0, "HSE06-D3(BJ)": -1.9, "rev-vdW-DF2": -1.69, "RPBE": -0.6, "ωB97M-V": -1.93}], "agreement": {"margin": 0.03, "all methods but RPBE": {"on_each_member's_sign": {"agree": 3, "disagree": 0}, "on_each_pair's_order": {"agree": 2, "disagree": 0, "too_close_to_tell": 1}}, "all methods": {"on_each_member's_sign": {"agree": 3, "disagree": 0}, "on_each_pair's_order": {"agree": 1, "disagree": 0, "too_close_to_tell": 2}}, "HSE06-D3(BJ) against r²SCAN+rVV10": {"on_each_member's_sign": {"agree": 3, "disagree": 0}, "on_each_pair's_order": {"agree": 2, "disagree": 0, "too_close_to_tell": 1}, "mean_difference": 0.113, "mean_absolute_difference_as_percent_of_the_mean_size": 5.8, "mean_absolute_difference_in_changes_between_members_as_percent_of_their_mean_size": 33.3}, "rev-vdW-DF2 against r²SCAN+rVV10": {"on_each_member's_sign": {"agree": 3, "disagree": 0}, "on_each_pair's_order": {"agree": 2, "disagree": 0, "too_close_to_tell": 1}, "mean_difference": 0.33, "mean_absolute_difference_as_percent_of_the_mean_size": 16.8, "mean_absolute_difference_in_changes_between_members_as_percent_of_their_mean_size": 50.0}, "ωB97M-V against r²SCAN+rVV10": {"on_each_member's_sign": {"agree": 3, "disagree": 0}, "on_each_pair's_order": {"agree": 2, "disagree": 0, "too_close_to_tell": 1}, "mean_difference": 0.0767, "mean_absolute_difference_as_percent_of_the_mean_size": 3.9, "mean_absolute_difference_in_changes_between_members_as_percent_of_their_mean_size": 16.7}, "RPBE against r²SCAN+rVV10": {"on_each_member's_sign": {"agree": 3, "disagree": 0}, "on_each_pair's_order": {"agree": 1, "disagree": 0, "too_close_to_tell": 2}, "mean_difference": 1.39, "mean_absolute_difference_as_percent_of_the_mean_size": 70.8, "mean_absolute_difference_in_changes_between_members_as_percent_of_their_mean_size": 33.3}}}, {"quantity": "the reaction energy, in eV", "methods_and_checks": ["A model of a step in thermal atomic layer etching. Materials and reagents are varied systematically, so this pair needn't be a known or workable etch. A star marks what is bound to the surface. Each gas is the one written molecule, though some would condense or form dimers, as those of Al and Ga do strongly. Plane-wave PAW DFT on slabs in the DFT code, with no zero-point terms. A learned potential proposed the structures, r²SCAN+rVV10 converged them, and any other method is a single point on those. This sort missed our check against the temperatures at which chlorosilanes begin to exchange Cl for F on fluoride powders, which tests only an order. Over 14 cases, the path's highest point over the free reagent in r²SCAN+rVV10 put 16 of 22 like pairs (73%) in the measured order, where the mark was 75% and chance gives 50%. No other reagent or sort of surface was tested. Si(CH₃)₄, which doesn't react, lay above SiCl₄ on 5 of the 5 fluorides that have both values, where the mark was 5 of 6. No single step's measured barrier was found. RPBE has no dispersion term, so can put a state that dispersion binds, as it does a large adsorbed molecule, far too high. The methods' agreement is therefore also counted without it. A search with twice the effort and another seed led DFT to a highest saddle or a product over 0.1 eV lower in 8 of 28 repeated cases (by up to 1.19 eV), and to another sort of outcome in 3. On bare oxides alone, it found a lower one in 4 of 7. "], "members": [{"member": "0", "note": "F* + Al(CH₃)₃ → CH₃* + AlF(CH₃)₂. Its own record lists a doubt.", "r²SCAN+rVV10": -0.31, "HSE06-D3(BJ)": -0.33, "rev-vdW-DF2": -0.38, "RPBE": -0.36, "ωB97M-V": -0.35}, {"member": "1", "note": "F* + Al(CH₃)₃ → CH₃* + AlF(CH₃)₂. Its own record lists a doubt.", "r²SCAN+rVV10": 0.34, "HSE06-D3(BJ)": 0.21, "rev-vdW-DF2": 0.11, "RPBE": -0.06, "ωB97M-V": 0.26}, {"member": "2", "note": "F* + Al(CH₃)₃ → CH₃* + AlF(CH₃)₂. The forms with several ligands are from one search alone. The surface after is in the lowest form that was found with the ligand on that atom, and not the path's own. In that form, a ligand is mainly bonded to a neighbouring Al atom. Its own record lists a doubt.", "r²SCAN+rVV10": 0.88, "rev-vdW-DF2": 0.74, "RPBE": 0.78, "HSE06-D3(BJ)": 0.81, "ωB97M-V": 0.83}], "agreement": {"margin": 0.03, "all methods but RPBE": {"on_each_member's_sign": {"agree": 3, "disagree": 0}, "on_each_pair's_order": {"agree": 3, "disagree": 0}}, "all methods": {"on_each_member's_sign": {"agree": 2, "disagree": 1}, "on_each_pair's_order": {"agree": 3, "disagree": 0}}, "HSE06-D3(BJ) against r²SCAN+rVV10": {"on_each_member's_sign": {"agree": 3, "disagree": 0}, "on_each_pair's_order": {"agree": 3, "disagree": 0}, "mean_difference": -0.0733, "mean_absolute_difference_as_percent_of_the_mean_size": 14.4, "mean_absolute_difference_in_changes_between_members_as_percent_of_their_mean_size": 9.2}, "rev-vdW-DF2 against r²SCAN+rVV10": {"on_each_member's_sign": {"agree": 3, "disagree": 0}, "on_each_pair's_order": {"agree": 3, "disagree": 0}, "mean_difference": -0.147, "mean_absolute_difference_as_percent_of_the_mean_size": 28.8, "mean_absolute_difference_in_changes_between_members_as_percent_of_their_mean_size": 13.4}, "ωB97M-V against r²SCAN+rVV10": {"on_each_member's_sign": {"agree": 3, "disagree": 0}, "on_each_pair's_order": {"agree": 3, "disagree": 0}, "mean_difference": -0.0567, "mean_absolute_difference_as_percent_of_the_mean_size": 11.1, "mean_absolute_difference_in_changes_between_members_as_percent_of_their_mean_size": 3.4}, "RPBE against r²SCAN+rVV10": {"on_each_member's_sign": {"agree": 2, "disagree": 1}, "on_each_pair's_order": {"agree": 3, "disagree": 0}, "mean_difference": -0.183, "mean_absolute_difference_as_percent_of_the_mean_size": 35.9, "mean_absolute_difference_in_changes_between_members_as_percent_of_their_mean_size": 29.4}}}]}